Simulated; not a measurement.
{"formula": "RhSe2", "space_group": "Pa-3", "property": "relaxed structure and ground state", "method": {"name": "revPBE", "program": "dft", "in_general": "The crystal is relaxed with density functional theory in a plane-wave PAW code, using revPBE, a GGA functional, with spin. DFT starts from a learned potential's guess (PET-MAD or PET-OMat) where that lies near the starting structure, and from the starting structure too where the guess goes far. A few collinear magnetic orders are tried wherever a moment survives, and the relaxation keeps the starting symmetry unless such an order lowers it. All this is at 0 K, for perfectly ordered crystals, without zero-point energy, spin–orbit coupling, a Hubbard U or long-range dispersion forces."}, "structure": {"cell": {"a": 6.116}, "sites": [["Rh", "4a", 0, 0, 0], ["Se", "8c", 0.3782, 0.3782, 0.3782]], "relaxed_in": "revPBE", "starting_structure": "a calculated one from the Materials Project", "before_relaxation": {"space_group": "Pa-3", "cell": {"a": 6.05}, "sites": [["Rh", "4a", 0, 0, 0], ["Se", "8c", 0.3773, 0.3773, 0.3773]]}}, "values": {"volume_Å3_per_atom": 19.06, "density_g_per_cm3": 7.57, "formation_energy_eV_per_atom": -0.311, "band_gap_eV": 0.0, "magnetic_order": "none"}, "notes_on_the_results": {"notes": ["Relaxed RhSe₂: space group Pa-3, 12 atoms in the primitive cell, 19.06 Å³ per atom, 7.57 g/cm³", "Neighbours: Rh has 6 Se at 2.54 Å [RhSe₆ octahedron, angles 85 to 95°]. Se has 3 Rh at 2.54 Å and 1 Se at 2.58 Å.", "Formation energy: −0.311 eV per atom, from fcc Rh (space group Fm-3m) and trigonal Se (space group P3_121).", "Magnetism: no moments. No lower state came from starting with parallel or opposed spins.", "Band gap (revPBE): none, so it is a metal. The density of states at the Fermi level, averaged over about 0.1 eV, is 0.73 per eV per atom."]}, "run_times": {"this_calculation": ["revPBE single point, 9 runs: from 4 s (12 atoms, 128 k-points, light settings) to 51 s (24 atoms, 64 k-points, spin-polarised, light settings) on 4 vCPUs (AMD EPYC), summing to 2.6 min.", "revPBE single point (24 atoms, 4×4×4 k-mesh, spin-polarised, light settings): 6 s on 16 vCPUs (AMD EPYC).", "revPBE relaxation (12 atoms, 250 k-points, 5 steps): 20 s on 4 vCPUs (AMD EPYC).", "revPBE single point with band energies (12 atoms, 250 k-points, bands at 69 k-points): 12 s on 4 vCPUs (AMD EPYC).", "Together these used 14 vCPU-minutes."]}}